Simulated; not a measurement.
{"formula": "Zr3Rh2Ag", "space_group": "P4/mmm", "property": "optical response and colour of a metal", "method": {"name": "r²SCAN", "program": "dft", "known_error": "In our tests on 21 metals, its reflectance near 633 nm missed the measured one by 4 percentage points in the median, but by 19 to 28 in copper, TiN and AuAl₂, and in an earlier test by 38 in VN."}, "notes": ["The spectrum is that of independent particles, without local fields or spin–orbit coupling. The free electrons' damping isn't calculated, but taken as 0.1 eV. The transitions between bands are smeared by 0.1 eV, and their lifetimes, which would smooth peaks and dips, are left out.", "A reflectance is a flat surface's at normal incidence, and the colour is that of its mirror reflection in daylight. They and ε are means over polarisations. The film is free-standing and has that mean ε, and the sunlight is AM1.5G. The sphere is far smaller than the wavelength, and a value for a range is a mean over photon energy. The dip is the lowest clear local minimum from 390 to 750 nm, and its place is only rough.", "The lowest plasmon is taken as the first energy at which ε₁ rises through zero with an ε₂ under 2, or under 5 if that zero is sharp. The strongest peak of energy loss can lie far higher. Over 8 eV ε₁ often grazes zero, so the plasmon can be many eV wide, and another zero could have counted. Its energy hasn't been tested against measurement."], "structure": {"cell": {"a": 3.31, "c": 10.125}, "sites": [["Zr", "1a", 0, 0, 0], ["Zr", "2g", 0, 0, 0.3165], ["Rh", "2h", 0.5, 0.5, 0.1591], ["Ag", "1d", 0.5, 0.5, 0.5]], "relaxed_in": "r²SCAN", "starting_structure": "a calculated one from the Alexandria database"}, "values": {"unscreened_plasma_energy_of_free_electrons_eV": 5.01, "least_unscreened_plasma_energy_over_polarisations_eV": 3.02, "polarisation_of_plasmon_and_onset": "across c", "lowest_plasmon_eV": 12.07, "interband_onset_eV": null, "reflectance_percent": {"450 nm": 30, "550 nm": 48, "633 nm": 65, "650 nm": 67}, "permittivity_at_633_nm": {"ε1": -9.0, "ε2": 9.9}, "dip_in_reflectance": {"wavelength_nm": 460, "reflectance_percent": 30}, "interband_ε2": {"0.5 eV": 82, "0.75 eV": 75, "1 eV": 42, "1.25 eV": 25, "1.5 eV": 20, "2 eV": 9.0, "3 eV": 9.0, "5 eV": 9.6}, "plasmonic_quality_−ε1/ε2_at_633_nm": 0.91, "colour_CIELAB": {"L*": 76, "a*": 9, "b*": 22, "C*": 23}, "sunlight_absorbed_by_an_opaque_piece_percent": 36, "daylight_through_a_10_nm_film_percent": 46, "width_of_hyperbolic_range_eV": 0.0, "absorption_of_a_small_sphere_in_water_um2_per_um3": {"400 to 700 nm": 23, "700 to 1350 nm": 4.3}, "mean_interband_ε2_from_800_to_2500_nm": 48}, "ground_state": {"method": "r²SCAN", "program": "dft", "energy_above_hull_meV_per_atom": 97, "magnetic_order": "none"}, "notes_on_the_results": {"notes": ["The free electrons' plasma energy is 5.01 eV (5.7 across c and 3.0 along c). The plasmon is given for light polarised across c, where the crystal conducts best. That polarisation's ε₁ first rises through zero at 2.39 eV, but with an ε₂ of 6.9 that is too damped to count as a plasmon. The lowest zero that is sharp, or has little loss, is the plasmon at 12.07 eV.", "Up to 8 eV, the mean ε₂ of the transitions between bands has a local peak of 17 at 4.2 eV. For light polarised across c, the ε₂ of the transitions between bands is already over 1 at 0.3 eV, the lowest energy that is looked at, so no onset is given. A clear window, in which it stays under 1 just above the plasmon, is looked for only where the plasmon lies under 5 eV.", "At 633 nm, by axis, ε is −7.0 + 9.0i across c and −13 + 12i along c. Depending on the polarisation, it reflects 62% across c and 72% along c, a contrast of 10 points.", "Between 0.5 and 5 eV, a small sphere of it in water absorbs with its most prominent peak at 2.31 eV, where its cross-section for each volume is 32 μm² per μm³ and ε is −1.1 + 6.9i for the polarisation that absorbs most. By 5 eV that cross-section has risen further, to 55. The sphere's plasmon needs ε₁ near −3.5 and a small ε₂.", "From 0.34 eV to 0.77 eV, ε₁ is negative for one polarisation and positive for another, and that is the widest of several such stretches. But to count as hyperbolic it has to be larger in size than ε₂ in both, and no such range is 0.05 eV wide. Within that stretch it comes nearest at 0.48 eV, where ε is −115 + 105i across c and 38 + 95i along c."]}, "run_times": {"this_property": ["r²SCAN single point with independent-particle optics (6 atoms, 486 k-points, 106 bands, k·p interpolation between the k-points): 62 s on 4 vCPUs (AMD EPYC)."]}}